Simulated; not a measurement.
{"material": "amorphous SiO₂/largely crystalline HfO₂ with an oxide layer of 50% Hg and 50% Ta", "family": "dipole layers between amorphous silica and largely crystalline hafnia", "design": {"dopant": "Hg", "codopant": "Ta", "share": 50}, "added_cations_1e14_per_cm2": {"Hg": 3.63, "Ta": 3.63}, "method": "Learned potentials made this structure. NEP89 quenched the two films, and PET-MAD relaxed them, and then, with every mass set to 25 u, melted the middle of the stack at 5000 K, held it at 3200 K for 4.5 ps, cooled it to 1400 K in 9 ps and then to 100 K, and relaxed it. r²SCAN at 500 eV (PAW, Γ point, dipole correction) then relaxed it for up to 12 steps, towards 0.12 eV/Å. Atoms tagged 0 stayed where the potentials put them, and those tagged 2 moved as one body. The undoped stacks' and crystalline oxides' values were calculated beforehand in the DFT code, with the same PAW files. A threshold shift is the vacuum step of a blank, which is the same stack with a layer of HfO₂, less this stack's.", "check_against_measurements": "This method missed its check: for six elements, differences between mean shifts were 0.32 V off, where 0.25 was allowed and predicting no change gives 0.44. That supports a large change's direction, and not its size. The other quantities are unchecked. No measured shift was compared for Hg.", "limits": "There is no silicon channel, gate metal or fixed charge, and the layer was put at the interface by hand. The potentials have no explicit long-range electrostatics. PET-MAD's energies favour large dipoles more than r²SCAN's do, so it probably exaggerates differences between layers. The slab's free faces can set its gap. The melt's height is fixed by an assumed volume for each oxide, which the added thickness mostly repeats.", "note": "This is one small glass. Its step scatters from glass to glass by 0.6 to 1.2 V, depending on the layer, so only the mean of many is a prediction. A state's shares are as the DFT code divides it among the atoms, and another division would give other shares.", "zero_of_the_shifts": "The blank only adds HfO₂ to HfO₂, which should shift nothing, yet its vacuum step lies 0.26 ± 0.05 V from that of the stack with no layer, for an unknown cause. So the zero of these shifts is unsure by about that much, and those from the blank were mostly more negative than the measured ones.", "left_out_of_the_mean_because": "the gap was under 0.2 eV", "r2SCAN": {"vacuum_step_hafnia_less_silica_eV": -1.049, "slab_gap_eV": 0.034, "highest_filled_state_shares": {"Si": 0.01, "O": 0.94, "Hf": 0.02, "Ta": 0.01, "Hg": 0.02}, "lowest_empty_state_shares": {"Si": 0.0, "O": 0.96, "Hf": 0.03, "Ta": 0.0, "Hg": 0.01}, "threshold_shift_V": -0.491, "largest_force_left_eV_per_angstrom": 0.064, "dopants": {"Hg": {"effective_coordination_number": 2.41, "oxygen_bond_angstrom": 2.267, "share_of_its_oxygens_on_Si": 0.5, "share_of_its_oxygens_on_Hf": 0.4}, "Ta": {"effective_coordination_number": 4.94, "oxygen_bond_angstrom": 1.928, "share_of_its_oxygens_on_Si": 0.23, "share_of_its_oxygens_on_Hf": 0.73}}, "Si_O_Si_bridges": 43, "oxygens_on_one_Si": 10, "O_O_bonds": 0}, "structure_from_the_learned_potentials": {"cell_angstrom": [10.5, 10.5, 30.0], "elements": "Si O Si O O O O Si Si Si O Si Si O O O O O Si O O O Si Si O O Si O O Si Si O Si O O O O O Si O O Si O O O O O Si Si O O O O Si Si O O O O O O Si Si O O O O Si O Si O O O Hf Hf O Hf Hf O Hf Hf O O O O O O O O O Hf Hf Hf O O O O O O O Hf Hf Hf Hf O O O O Hf O O O Hf O O Hf O O O O O Hf O O O O O Hf O O O O Hf O Hf Hf Hf Hf O O O O O Hf Ta O O O O O Hg Ta Hg Ta Hg O O O O O O Hg O Ta O O", "tags": "1111100100001101100111010101011000010011100001010010110000011100101110112221112112112111112221111212111212121111121222121121221211121111121112211111111111111111111111", "positions_angstrom": [[6.246, 6.864, 9.685], [10.257, 2.586, 14.102], [1.605, 4.39, 10.82], [7.183, 0.587, 17.595], [7.136, 0.414, 9.83], [4.228, 0.771, 6.152], [3.615, 0.023, 8.506], [9.91, 6.198, 10.187], [8.544, 1.323, 6.268], [1.654, 8.799, 6.772], [7.317, 7.693, 6.249], [6.32, 3.353, 6.304], [7.606, 4.628, 11.09], [6.968, 3.298, 10.381], [10.498, 6.438, 8.693], [6.638, 5.953, 10.964], [8.919, 4.921, 10.187], [3.289, 8.769, 6.603], [4.272, 9.977, 7.122], [6.484, 8.435, 9.71], [8.662, 9.194, 16.214], [7.946, 4.395, 12.646], [1.027, 1.058, 5.983], [5.777, 3.066, 9.316], [3.034, 5.487, 8.169], [4.629, 2.113, 9.895], [7.544, 6.204, 6.892], [4.793, 2.217, 15.74], [8.376, 9.32, 8.132], [3.85, 1.002, 10.744], [7.541, 10.322, 16.133], [3.107, 3.1, 7.278], [0.102, 6.146, 7.113], [7.594, 2.522, 5.719], [7.888, 10.376, 5.852], [8.719, 1.394, 12.172], [9.104, 5.886, 6.585], [1.35, 9.315, 8.314], [1.07, 2.211, 13.177], [9.756, 0.135, 10.125], [0.685, 5.71, 11.063], [2.081, 4.222, 7.813], [1.308, 1.248, 7.589], [0.946, 4.78, 6.806], [2.177, 1.953, 5.205], [1.333, 3.331, 12.002], [8.712, 1.345, 7.912], [6.353, 9.737, 10.628], [7.343, 9.203, 6.852], [6.665, 4.953, 6.311], [4.012, 2.727, 18.553], [1.139, 9.95, 5.725], [4.817, 10.168, 10.873], [3.917, 5.472, 9.506], [8.544, 0.18, 9.036], [5.803, 9.532, 7.244], [6.145, 2.661, 7.782], [0.892, 7.412, 6.464], [7.179, 6.339, 8.47], [5.993, 6.178, 14.309], [1.429, 3.783, 9.281], [9.816, 0.308, 11.791], [2.012, 0.276, 8.7], [4.918, 3.121, 5.467], [3.138, 4.962, 10.825], [10.025, 1.533, 5.623], [2.267, 0.798, 10.217], [8.496, 8.247, 12.112], [5.142, 4.518, 9.138], [3.613, 2.255, 5.978], [4.613, 6.905, 9.636], [7.16, 9.238, 11.935], [2.037, 9.669, 22.946], [9.042, 7.998, 24.076], [0.303, 5.561, 22.468], [0.38, 8.858, 20.78], [9.043, 2.622, 21.831], [7.928, 2.428, 13.698], [9.052, 4.572, 22.974], [3.752, 4.626, 19.088], [5.534, 7.573, 20.121], [7.293, 6.753, 24.204], [5.738, 1.397, 19.717], [7.24, 1.106, 21.702], [5.541, 1.606, 23.65], [4.171, 9.158, 20.558], [7.216, 8.942, 20.61], [7.66, 6.24, 16.446], [10.404, 6.131, 20.589], [2.003, 1.79, 20.026], [3.784, 0.27, 23.483], [7.285, 0.27, 23.495], [5.54, 8.006, 24.07], [1.463, 7.08, 18.921], [3.879, 3.724, 21.202], [6.608, 3.73, 17.692], [2.086, 9.919, 19.26], [3.795, 9.192, 24.786], [6.108, 9.587, 15.746], [9.043, 1.602, 23.666], [0.301, 0.434, 19.6], [9.664, 7.506, 16.501], [3.636, 0.672, 19.656], [3.803, 5.565, 22.466], [3.708, 7.942, 18.396], [2.042, 1.606, 23.648], [7.395, 6.322, 20.434], [2.032, 7.099, 22.27], [5.631, 2.076, 17.553], [3.877, 1.215, 21.682], [9.17, 6.983, 18.477], [3.705, 6.339, 20.563], [2.005, 2.66, 21.834], [5.553, 4.578, 22.963], [9.004, 1.643, 20.005], [0.282, 0.268, 23.493], [5.534, 7.098, 22.264], [3.793, 6.751, 24.207], [9.655, 6.374, 14.855], [0.288, 9.188, 24.795], [0.316, 1.242, 17.838], [7.535, 0.287, 19.728], [7.282, 9.191, 24.795], [9.142, 4.358, 18.727], [2.052, 4.576, 22.965], [0.293, 6.747, 24.213], [7.288, 3.638, 21.396], [7.308, 5.562, 22.466], [0.272, 3.619, 21.488], [6.014, 2.284, 13.269], [0.575, 5.804, 17.015], [5.542, 9.671, 22.934], [2.279, 7.128, 17.082], [9.177, 9.701, 19.156], [7.459, 5.437, 18.337], [9.091, 7.949, 20.319], [5.601, 2.607, 21.842], [2.039, 8.001, 24.075], [4.366, 0.134, 17.741], [3.959, 4.242, 13.807], [0.296, 1.096, 21.694], [9.046, 7.095, 22.268], [9.036, 9.665, 22.949], [2.296, 8.183, 20.354], [7.949, 5.708, 14.531], [2.272, 1.97, 14.233], [6.271, 8.294, 18.277], [9.648, 9.336, 12.469], [0.94, 8.337, 16.322], [3.857, 7.938, 15.9], [4.799, 5.368, 15.784], [4.243, 2.505, 13.957], [0.027, 1.953, 16.059], [4.916, 8.928, 17.166], [4.85, 7.852, 13.654], [7.909, 1.008, 15.114], [0.758, 0.787, 12.403], [1.762, 4.397, 19.289], [9.13, 7.496, 10.775], [3.647, 1.44, 12.27], [3.313, 5.266, 17.185], [3.124, 9.762, 13.219], [7.992, 3.923, 15.071], [0.23, 5.354, 18.843], [8.018, 7.173, 13.149], [5.492, 5.758, 18.93]]}, "structure_after_r2SCAN": {"cell_angstrom": [10.5, 10.5, 30.0], "elements": "Si O Si O O O O Si Si Si O Si Si O O O O O Si O O O Si Si O O Si O O Si Si O Si O O O O O Si O O Si O O O O O Si Si O O O O Si Si O O O O O O Si Si O O O O Si O Si O O O Hf Hf O Hf Hf O Hf Hf O O O O O O O O O Hf Hf Hf O O O O O O O Hf Hf Hf Hf O O O O Hf O O O Hf O O Hf O O O O O Hf O O O O O Hf O O O O Hf O Hf Hf Hf Hf O O O O O Hf Ta O O O O O Hg Ta Hg Ta Hg O O O O O O Hg O Ta O O", "tags": "1111100100001101100111010101011000010011100001010010110000011100101110112221112112112111112221111212111212121111121222121121221211121111121112211111111111111111111111", "positions_angstrom": [[6.242, 6.881, 9.671], [10.204, 2.747, 13.999], [1.616, 4.423, 10.791], [7.131, 0.734, 17.695], [7.137, 0.423, 9.828], [4.228, 0.771, 6.152], [3.615, 0.023, 8.506], [9.926, 6.212, 10.19], [8.544, 1.323, 6.268], [1.654, 8.799, 6.772], [7.317, 7.693, 6.249], [6.32, 3.353, 6.304], [7.586, 4.651, 11.088], [6.963, 3.316, 10.384], [10.498, 6.438, 8.693], [6.641, 5.985, 10.963], [8.937, 4.935, 10.245], [3.289, 8.769, 6.603], [4.272, 9.977, 7.122], [6.482, 8.449, 9.708], [8.55, 9.301, 16.354], [7.857, 4.42, 12.668], [1.027, 1.058, 5.983], [5.772, 3.069, 9.314], [3.034, 5.487, 8.169], [4.621, 2.126, 9.913], [7.544, 6.204, 6.892], [4.701, 2.263, 15.772], [8.376, 9.32, 8.132], [3.849, 1.006, 10.761], [7.466, 10.464, 16.224], [3.107, 3.1, 7.278], [0.102, 6.146, 7.113], [7.594, 2.522, 5.719], [7.888, 10.376, 5.852], [8.676, 1.377, 12.205], [9.104, 5.886, 6.585], [1.35, 9.315, 8.314], [1.037, 2.284, 13.141], [9.744, 0.143, 10.144], [0.714, 5.753, 11.061], [2.081, 4.222, 7.813], [1.308, 1.248, 7.589], [0.946, 4.78, 6.806], [2.177, 1.953, 5.205], [1.329, 3.348, 11.948], [8.712, 1.345, 7.912], [6.354, 9.748, 10.625], [7.343, 9.203, 6.852], [6.665, 4.953, 6.311], [3.902, 2.86, 18.589], [1.139, 9.95, 5.725], [4.828, 10.185, 10.897], [3.929, 5.48, 9.492], [8.544, 0.18, 9.036], [5.803, 9.532, 7.244], [6.145, 2.661, 7.782], [0.892, 7.412, 6.464], [7.179, 6.339, 8.47], [5.9, 6.245, 14.299], [1.419, 3.797, 9.274], [9.795, 0.322, 11.802], [2.012, 0.276, 8.7], [4.918, 3.121, 5.467], [3.152, 4.968, 10.811], [10.025, 1.533, 5.623], [2.268, 0.783, 10.227], [8.511, 8.267, 12.099], [5.154, 4.53, 9.132], [3.613, 2.255, 5.978], [4.613, 6.918, 9.622], [7.178, 9.24, 11.928], [1.901, 9.877, 22.991], [8.907, 8.206, 24.121], [0.168, 5.769, 22.513], [0.24, 8.775, 20.994], [8.905, 2.861, 21.914], [7.868, 2.452, 13.689], [8.917, 4.78, 23.018], [3.61, 4.745, 19.135], [5.392, 7.727, 20.156], [7.158, 6.961, 24.249], [5.634, 1.566, 19.772], [7.143, 1.337, 21.748], [5.406, 1.814, 23.696], [4.04, 9.351, 20.566], [7.056, 9.151, 20.533], [7.585, 6.313, 16.425], [10.238, 6.306, 20.618], [1.927, 2.057, 20.054], [3.648, 0.478, 23.528], [7.15, 0.478, 23.54], [5.405, 8.214, 24.115], [1.275, 7.273, 18.91], [3.744, 3.944, 21.245], [6.442, 3.901, 17.678], [1.814, 10.136, 19.452], [3.66, 9.4, 24.831], [6.014, 9.782, 15.839], [8.908, 1.81, 23.711], [0.199, 0.98, 19.564], [9.545, 7.597, 16.475], [3.528, 0.811, 19.73], [3.668, 5.772, 22.511], [3.499, 8.162, 18.426], [1.907, 1.814, 23.693], [7.265, 6.533, 20.465], [1.896, 7.307, 22.314], [5.513, 2.205, 17.592], [3.745, 1.434, 21.726], [9.027, 7.172, 18.48], [3.546, 6.556, 20.598], [1.877, 2.881, 21.917], [5.418, 4.786, 23.008], [8.872, 1.957, 20.014], [0.147, 0.476, 23.538], [5.398, 7.306, 22.309], [3.658, 6.959, 24.252], [9.563, 6.402, 14.828], [0.153, 9.396, 24.84], [0.193, 1.655, 17.781], [7.437, 0.534, 19.816], [7.147, 9.399, 24.84], [8.975, 4.567, 18.762], [1.917, 4.784, 23.01], [0.158, 6.955, 24.258], [7.148, 3.864, 21.449], [7.173, 5.77, 22.511], [0.144, 3.838, 21.535], [5.964, 2.241, 13.295], [0.436, 5.926, 17.011], [5.407, 9.879, 22.979], [2.157, 7.27, 17.085], [9.284, 9.936, 19.478], [7.287, 5.605, 18.343], [8.892, 8.076, 20.352], [5.465, 2.833, 21.915], [1.904, 8.209, 24.12], [4.276, 0.251, 17.849], [3.961, 4.261, 13.774], [0.176, 1.335, 21.732], [8.911, 7.303, 22.313], [8.901, 9.873, 22.994], [2.19, 8.316, 20.358], [7.818, 5.718, 14.524], [2.21, 2.069, 14.229], [6.112, 8.265, 18.242], [9.661, 9.347, 12.488], [0.816, 8.419, 16.251], [3.764, 8.049, 15.92], [4.63, 5.395, 15.739], [4.19, 2.512, 13.959], [-0.052, 2.288, 15.967], [4.8, 9.048, 17.177], [4.645, 7.837, 13.581], [7.898, 1.104, 15.182], [0.731, 0.822, 12.428], [1.613, 4.611, 19.336], [9.148, 7.511, 10.781], [3.625, 1.432, 12.293], [3.211, 5.422, 17.228], [2.848, 9.699, 13.088], [7.918, 3.952, 15.099], [0.077, 5.544, 18.861], [8.035, 7.204, 13.174], [5.351, 5.854, 19.062]]}, "run_times": ["melt and quench of 2 cells with the learned potential PET-MAD, 64 runs (166 atoms): 2,967 to 5,848 s each on 4 vCPUs (AMD EPYC, Intel Xeon).", "r²SCAN relaxation, 120 runs (166 atoms): 178 to 1,209 s each on 16 vCPUs (AMD EPYC, Intel Xeon).", "HSE06 single point, 3 runs (166 atoms): 631 to 930 s each on 16 vCPUs (AMD EPYC, Intel Xeon)."]}